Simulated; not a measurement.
{"formula": "Ca4As2O", "space_group": "I4/mmm", "property": "relaxed structure and formation energy", "method": {"name": "r²SCAN", "program": "dft", "known_error": "On compounds other than oxides and halides in our tests, it missed measured formation enthalpies by 0.06 eV per atom and volumes by 1.6% on average. Its competing phases and elements may have used any of our builds. Put on one zero, their energies agreed within 0.13 meV per atom in nine of ten, but about one magnetic run in fifty ended in another state."}, "notes": ["A learned potential took the relaxation's first steps, and DFT finished it. No distortion of lower symmetry was looked for, except any that an order of spins or orbitals brings, so the crystal may be unstable against one.", "The hull is built from a list of measured and predicted phases of these elements, in the same method. Most of those were relaxed by a learned potential and then loosely by DFT, which in a few left the potential's cell as it was.", "A label such as Ca1 counts that element's sites, in the structure's order.", "The formation energy is relative to fcc Ca, black As (not its usual form) and O₂ molecules.", "Our list of phases has no other structure of this formula, so none was compared.", "The gap in r²SCAN is typically 20 to 30% too narrow, by our tests."], "structure": {"cell": {"a": 4.534, "c": 15.389}, "sites": [["Ca", "4c", 0, 0.5, 0], ["Ca", "4e", 0, 0, 0.1713], ["As", "4e", 0, 0, 0.363], ["O", "2a", 0, 0, 0]], "relaxed_in": "r²SCAN", "before_relaxation": {"source": "a calculated one from the Materials Project", "space_group": "I4/mmm", "cell": {"a": 4.546, "c": 15.406}, "sites": [["Ca", "4c", 0, 0.5, 0], ["Ca", "4e", 0, 0, 0.1714], ["As", "4e", 0, 0, 0.3631], ["O", "2a", 0, 0, 0]]}}, "values": {"formation_energy_eV_per_atom": -1.953, "energy_above_hull_meV_per_atom": 0, "cohesive_energy_eV_per_atom": 4.37, "band_gap_eV": 1.58, "gap_is_direct": false, "least_direct_gap_eV": 1.82, "density_g_per_cm3": 3.42, "volume_Å3_per_atom": 22.6, "magnetic_order": "none", "dimensions_of_bonding": 3, "is_polar": false, "nearest_neighbours_Å": {"Ca–O": 2.27, "Ca–As": 2.95}, "neighbours": {"Ca1": "2 O at 2.27 Å (180° apart) and 4 As at 3.10 Å [CaO₂As₄ octahedron, angles 86 to 94°]", "Ca2": "1 O at 2.64 Å and 5 As (1 at 2.95 and 4 at 3.25 Å) [CaOAs₅ octahedron, uneven bonds, angles 81 to 99°]", "As": "9 Ca (1 at 2.95, 4 at 3.10 and 4 at 3.25 Å)", "O": "6 Ca (4 at 2.27 and 2 at 2.64 Å)"}, "shortest_distances_of_other_pairs_Å": {"Ca–Ca": 3.21}, "lowest_mixture_of_other_formulas": [{"formula": "Ca3As2", "space_group": "Pnma", "share_of_atoms": 0.714, "formation_energy_eV_per_atom": -1.376, "structure_is_from": "our own calculations"}, {"formula": "CaO", "space_group": "Fm-3m", "share_of_atoms": 0.286, "formation_energy_eV_per_atom": -3.219, "structure_is_from": "the Materials Project"}], "energy_above_that_mixture_meV_per_atom": -51}, "notes_on_the_results": {"notes": ["Through its 4 As and 2 O, Ca1 shares faces with 8 Ca, edges with 2 Ca, and corners with 14 Ca (Ca–O/As–Ca 128 to 180°). Through its 5 As and 1 O, Ca2 shares faces with 4 Ca, edges with 8 Ca, and corners with 17 Ca (Ca–O/As–Ca 128 to 180°).", "The relaxed crystal is itself among the listed phases, one from the Materials Project, and the Materials Project or the COD lists a sample in its space group.", "No moments survive from a start with parallel spins.", "The band gap is indirect, from Γ to the zone-boundary point k = (0, 0, 1). The least direct gap lies at the zone-boundary point k = (0, 0, 1). Here k is in the reciprocal axes of the conventional cell."]}, "run_times": {"relaxation_and_ground_state": ["r²SCAN single point, 2 runs (7 atoms): 8 s (243 k-points) and 11 s (75 k-points, spin-polarised) on 4 vCPUs (AMD EPYC).", "r²SCAN relaxation (7 atoms, 75 k-points, 5 steps): 11 s on 4 vCPUs (AMD EPYC).", "r²SCAN single point with band energies, 6 runs (7 atoms, 75 k-points): from 5 s (bands at 6 k-points) to 9 s (bands at 55 k-points) on 4 vCPUs (AMD EPYC), summing to 39 s.", "Together these used 4.6 vCPU-minutes."]}}